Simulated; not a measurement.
{"formula": "Na2PtH6", "space_group": "Fm-3m", "property": "point defect", "of": {"defect": "Ag on Na's site"}, "method": {"name": "HSE06 supercell at one k-point, with the atoms held where r²SCAN left them after a search in PBEsol, and corrected for its size", "program": "VASP 6.6.1, with our DFT code for the band gap and the permittivities, and pydefect 0.10.1 for the correction", "known_error": "Twelve levels of V to Ni in five semiconductors, none an oxide or halide, lay 0.2 eV too near the valence band on average and up to 0.75; it binds localised holes less deeply than our study in r²SCAN, by up to 2 eV in the widest gaps; those tests had no 4d or 5d guest."}, "notes": ["Each charge's spin was chosen at a k-point that splits degenerate levels, and in PBEsol unless another came close there, so a higher one may be the true one. An electron that might trap itself beside it wasn't sought. Only the nearest neighbours are listed, so longer bonds may be left out.", "The remaining notes are on the crystal's structure and ground state.", "The gap in r²SCAN is typically 20 to 30% too narrow, by our tests.", "With spin–orbit coupling a gap in r²SCAN is usually too narrow, so it needn't be nearer the real one than the gap without."], "caution": "Some of these results are doubtful; see the notes after them.", "values": {"host_band_gap_eV": 4.61, "stable_charges": [4, 2, 0], "transition_levels": [{"charges": "+4/+2", "above_valence_band_eV": 0.41, "below_conduction_band_eV": 4.19}, {"charges": "+2/0", "above_valence_band_eV": 1.14, "below_conduction_band_eV": 3.46}]}, "structure": {"cell": {"a": 7.266}, "sites": [["Na", "8c", 0.25, 0.25, 0.25], ["Pt", "4a", 0, 0, 0], ["H", "24e", 0.2251, 0, 0]], "relaxed_in": "r²SCAN", "starting_structure": "a calculated one from the Materials Project"}, "ground_state": {"method": "r²SCAN", "program": "our DFT code", "energy_above_hull_meV_per_atom": 0, "magnetic_order": "none"}, "notes_on_the_results": {"notes": ["Charges from +4 to −2 were calculated, in a supercell of 72 atoms whose images lie 10.3 Å apart. There, at one mean-value k-point, away from Γ, VASP relaxed 27 defect structures with PBEsol, and then, with r²SCAN, the best at each charge that the defect held. A relaxation stops, often at its first step in the second functional, once it is predicted to gain under 4 meV more in the first or 8 meV in the second, and that gain is counted. One that runs out of steps may have up to 50 meV left. The size correction (after Kumagai and Oba) uses a static permittivity of 6.6.", "VASP then ran HSE06 on seven of the defect's structures and on the perfect cell, with the atoms held. Those are the states that were stable in r²SCAN or might become so, with any other spin that lay lowest in PBEsol but that neither of the two could hold, and the hybrid hasn't tested any other charge. The valence-band top is the perfect cell's highest level, moved by r²SCAN's step from its k-point to the true top, and the gap of 4.6 eV is HSE06's by our DFT code. These values leave out spin–orbit coupling, which narrows the ground state's gap by 0.15 eV.", "As the Fermi level rises through the gap, the defect's charge goes from +4 to +2, then 0. (+4/+2) lies 0.41 eV above the valence-band top and 4.19 eV below the conduction-band bottom. It takes more than one electron at once (negative U), and there the charge +3 lies 0.93 eV higher. (+2/0) lies 1.14 eV above the valence-band top and 3.46 eV below the conduction-band bottom. It takes more than one electron at once (negative U), and there the charge +1 lies 0.51 eV higher. No negative state was found to be stable in the gap.", "Counting from the valence-band top, the study from r²SCAN's energies, in the same gap, has (+4/+2) at 0.30 eV; (+2/+1) unsettled at 0.96 eV; (+1/0) at 1.23 eV. That study's energy at a charge of +1 isn't plain r²SCAN's, whose self-interaction tends to spread a carrier. The trapped hole's energy is taken from its orbital, as calculated in the same structure without that carrier.", "At a charge of 0, it has 9 H at 2.01 to 2.70 Å, where Na had 12 H at 2.58 Å (of which 3 H are now 3.30 to 3.34 Å away), and lies 0.8 Å off the site. At a charge of +2, it has 7 H at 1.91 to 2.77 Å, where Na had 12 H at 2.58 Å (of which 5 H are now 2.79 to 3.49 Å away), and lies 0.9 Å off the site, and one H atom has moved 2.2 Å towards the defect's site. At a charge of +4, it has 7 H at 1.87 to 2.64 Å, where Na had 12 H at 2.58 Å (of which 5 H are now 2.83 to 4.05 Å away), and lies 1.4 Å off the site, and 2 H atoms have moved 2.3 to 2.7 Å off their sites, and two H have formed a bond of 0.87 Å.", "With self-interaction taken out, the study in r²SCAN traps a hole 1.23 eV from the valence-band top, at a charge of +1. Methods can differ by half an eV or more on such a carrier, even on one structure.", "At a charge of +3 at least one starting structure didn't settle, or rearranged the whole cell, and is left out. Where Ag has a partly filled d or f shell, its levels are less sure, since its structures and spins come from semilocal functionals, and a hybrid too can misplace such a shell.", "In the study in r²SCAN, the last hole at a charge of +4 and +2 is bound hardly more deeply, if at all, than one that traps itself in the perfect crystal, which gains 1.07 eV with its self-interaction avoided. So it may belong or pass to the host, and those charges may not be stable. In such a compound of Pt, HSE06's gap may be too wide as well as too narrow, and the levels' depths err with it."]}, "run_times": {"this_property": ["Our DFT code, r²SCAN single point (9 atoms, 5×5×5 k-mesh): 3 s on 4 vCPUs (Intel Xeon 6975P-C).", "Our DFT code, HSE06 single point with band energies (9 atoms, 4×4×4 k-mesh, bands at 1 k-point): 6 s on 16 vCPUs (Intel Xeon).", "Our DFT code, r²SCAN single point with band energies (9 atoms, 6×6×6 k-mesh, bands at 4 k-points): 5 s on 4 vCPUs (Intel Xeon).", "Our DFT code, r²SCAN DFPT Γ-point phonons, permittivity and Born charges with their ground state (9 atoms, 5×5×5 k-mesh, further k-points of its own for the field's response): 14 s on 4 vCPUs (Intel Xeon).", "pydefect, finite-size charge corrections, 45 runs: 1 to 3 s each on 4 vCPUs (AMD EPYC), summing to 1.7 min.", "Its runs, timed or not, include those on the perfect crystal, and the semilocal search for the defect's structures."]}}